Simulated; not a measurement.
{"material": "amorphous SiO₂/largely crystalline HfO₂ with an oxide layer of 75% Ba and 25% Mg", "family": "dipole layers between amorphous silica and largely crystalline hafnia", "design": {"dopant": "Ba", "codopant": "Mg", "share": 25}, "added_cations_1e14_per_cm2": {"Ba": 5.44, "Mg": 1.81}, "method": "Learned potentials made this structure. NEP89 quenched the two films, and PET-MAD relaxed them, and then, with every mass set to 25 u, melted the middle of the stack at 5000 K, held it at 3200 K for 4.5 ps, cooled it to 1400 K in 9 ps and then to 100 K, and relaxed it. r²SCAN at 500 eV (PAW, Γ point, dipole correction) then relaxed it for up to 12 steps, towards 0.12 eV/Å. Atoms tagged 0 stayed where the potentials put them, and those tagged 2 moved as one body. The undoped stacks' and crystalline oxides' values were calculated beforehand in the DFT code, with the same PAW files. A threshold shift is the vacuum step of a blank, which is the same stack with a layer of HfO₂, less this stack's.", "check_against_measurements": "This method missed its check: for six elements, differences between mean shifts were 0.32 V off, where 0.25 was allowed and predicting no change gives 0.44. That supports a large change's direction, and not its size. The other quantities are unchecked. No measured shift was compared for Ba.", "limits": "There is no silicon channel, gate metal or fixed charge, and the layer was put at the interface by hand. The potentials have no explicit long-range electrostatics. PET-MAD's energies favour large dipoles more than r²SCAN's do, so it probably exaggerates differences between layers. The slab's free faces can set its gap. The melt's height is fixed by an assumed volume for each oxide, which the added thickness mostly repeats.", "note": "This is one small glass. Its step scatters from glass to glass by 0.6 to 1.2 V, depending on the layer, so only the mean of many is a prediction. A state's shares are as the DFT code divides it among the atoms, and another division would give other shares.", "zero_of_the_shifts": "The blank only adds HfO₂ to HfO₂, which should shift nothing, yet its vacuum step lies 0.26 ± 0.05 V from that of the stack with no layer, for an unknown cause. So the zero of these shifts is unsure by about that much, and those from the blank were mostly more negative than the measured ones.", "threshold_shift_of_all_cells_V": {"mean": -1.314, "standard_error": 0.082, "cells": 126, "mean_from_the_stack_with_no_layer": -1.048}, "r2SCAN": {"vacuum_step_hafnia_less_silica_eV": -0.085, "slab_gap_eV": 4.177, "highest_filled_state_shares": {"O": 0.96, "Si": 0.0, "Hf": 0.04, "Ba": 0.0, "Mg": 0.0}, "lowest_empty_state_shares": {"O": 0.66, "Si": 0.2, "Hf": 0.02, "Ba": 0.1, "Mg": 0.01}, "threshold_shift_V": -1.559, "largest_force_left_eV_per_angstrom": 0.058, "dopants": {"Ba": {"effective_coordination_number": 5.61, "oxygen_bond_angstrom": 2.721, "share_of_its_oxygens_on_Si": 0.59, "share_of_its_oxygens_on_Hf": 0.53}, "Mg": {"effective_coordination_number": 4.29, "oxygen_bond_angstrom": 2.02, "share_of_its_oxygens_on_Si": 0.56, "share_of_its_oxygens_on_Hf": 0.56}}, "Si_O_Si_bridges": 41, "oxygens_on_one_Si": 14, "O_O_bonds": 0}, "structure_from_the_learned_potentials": {"cell_angstrom": [10.5, 10.5, 29.0], "elements": "O Si Si O O Si Si O O Si O O Si O O O O O Si O O O O O O O O O Si O O Si O O O Si Si O O O Si O O O Si O O Si O O Si Si Si O Si O O O O Si O O Si Si Si O Si Si O O O O O O Hf O Hf Hf O O O O Hf Hf O Hf O O O O O O Hf Hf O O Hf Hf O O Hf O O Hf Hf O O O O Hf Hf O O Hf O O Hf O O O O O Hf O O Hf O Hf O Hf O O O O Hf O O O Hf O O O O Hf O Ba O Ba Ba O Ba Mg O Ba O O O O Mg Ba", "tags": "0111010000010110100011110101010100000000111101111010001110010101110110011122112221212211122212112211221222211112112111221212121112222212112211211111111111111111", "positions_angstrom": [[0.079, 10.281, 7.572], [5.827, 3.246, 13.539], [8.008, 5.151, 10.504], [1.185, 3.514, 9.681], [1.404, 2.57, 7.368], [6.59, 3.06, 9.026], [5.028, 10.358, 6.936], [2.867, 2.865, 5.258], [10.083, 4.404, 7.592], [9.795, 4.608, 5.98], [2.537, 8.238, 8.34], [7.573, 2.08, 9.863], [1.362, 2.436, 5.747], [1.278, 0.57, 15.6], [6.008, 2.308, 12.235], [9.0, 10.304, 5.413], [8.654, 8.858, 11.734], [5.268, 10.115, 8.515], [1.043, 3.939, 8.168], [8.203, 4.44, 5.629], [8.632, 9.205, 9.117], [9.124, 3.9, 10.688], [9.216, 1.472, 12.048], [0.607, 9.218, 9.938], [4.459, 1.349, 6.633], [1.063, 10.092, 13.022], [0.972, 0.906, 5.356], [4.046, 8.341, 10.378], [0.024, 10.211, 5.935], [9.529, 5.4, 13.538], [4.045, 9.175, 6.403], [4.942, 1.736, 11.109], [6.815, 3.069, 7.412], [0.403, 8.743, 5.413], [2.076, 5.134, 7.773], [9.358, 0.05, 8.624], [3.682, 5.298, 7.995], [0.218, 3.483, 5.22], [10.279, 6.094, 5.53], [7.656, 1.917, 5.293], [3.361, 6.856, 10.563], [9.896, 9.44, 15.02], [8.601, 6.632, 10.1], [7.222, 6.551, 14.282], [0.621, 7.326, 6.153], [3.943, 5.667, 9.579], [5.176, 2.485, 9.626], [5.305, 9.332, 9.995], [6.535, 8.32, 10.201], [2.228, 7.192, 5.943], [0.985, 9.792, 14.577], [4.264, 2.882, 6.104], [7.805, 0.562, 6.158], [8.265, 0.832, 7.703], [8.961, 2.208, 10.677], [5.351, 0.113, 11.002], [6.906, 4.603, 9.455], [6.435, 10.212, 6.154], [4.238, 3.925, 7.361], [3.728, 5.666, 13.612], [4.31, 6.599, 7.242], [1.717, 6.885, 10.232], [3.308, 7.849, 6.952], [7.949, 5.382, 13.454], [1.101, 7.961, 9.075], [9.912, 1.176, 9.689], [7.058, 3.302, 5.841], [8.161, 8.233, 10.353], [3.488, 6.366, 12.112], [5.545, 3.432, 5.225], [0.199, 7.421, 7.738], [4.697, 4.364, 13.312], [1.973, 8.546, 15.075], [7.019, 5.959, 18.884], [4.205, 3.782, 22.254], [0.323, 3.785, 23.729], [4.24, 8.928, 19.357], [7.092, 3.021, 16.186], [5.62, 5.537, 21.772], [3.091, 5.532, 21.966], [2.765, 0.281, 23.777], [8.127, 1.384, 15.732], [6.869, 2.031, 23.355], [8.466, 4.642, 18.524], [8.342, 5.532, 21.967], [6.87, 9.03, 23.355], [7.323, 5.359, 11.944], [1.639, 3.403, 19.737], [8.312, 9.897, 17.871], [8.014, 7.28, 23.779], [5.574, 3.785, 23.727], [5.618, 2.035, 21.769], [3.873, 8.283, 15.866], [1.62, 9.029, 23.356], [3.265, 1.808, 17.628], [9.345, 3.616, 20.076], [1.62, 5.531, 23.357], [4.206, 7.282, 22.256], [5.53, 4.529, 16.887], [0.432, 9.459, 17.681], [1.619, 2.031, 23.355], [0.324, 0.285, 23.728], [7.431, 2.931, 18.139], [9.457, 3.782, 22.255], [9.456, 7.283, 22.255], [0.323, 7.286, 23.731], [0.369, 2.036, 21.771], [10.306, 1.836, 17.672], [9.566, 0.314, 20.175], [6.447, 6.21, 16.116], [4.787, 5.456, 18.763], [3.092, 9.031, 21.967], [1.588, 7.544, 19.72], [3.23, 2.108, 19.511], [8.015, 0.28, 23.777], [10.322, 5.495, 18.263], [7.736, 8.106, 18.567], [3.433, 1.91, 11.514], [2.764, 7.279, 23.779], [3.091, 2.034, 21.966], [4.47, 6.576, 14.735], [8.341, 9.032, 21.967], [9.592, 0.253, 16.646], [2.766, 3.781, 23.78], [9.283, 7.808, 19.852], [9.455, 0.283, 22.254], [3.367, 9.259, 17.627], [1.349, 5.559, 19.508], [8.154, 4.751, 16.435], [4.205, 0.282, 22.254], [5.573, 0.286, 23.727], [0.371, 5.536, 21.772], [8.342, 2.033, 21.965], [5.573, 7.285, 23.73], [0.35, 9.097, 19.611], [0.37, 9.035, 21.771], [5.093, 9.42, 15.064], [1.652, 0.59, 19.52], [6.87, 5.531, 23.356], [5.62, 9.035, 21.772], [7.935, 7.412, 16.753], [4.43, 3.738, 19.92], [8.015, 3.781, 23.779], [0.109, 2.01, 19.6], [7.252, 3.931, 14.038], [2.913, 2.726, 15.343], [4.356, 7.06, 20.055], [0.941, 4.714, 11.92], [7.203, 10.035, 13.841], [2.87, 5.44, 18.278], [6.945, 1.013, 19.681], [10.19, 10.094, 11.707], [5.526, 2.381, 14.877], [10.341, 6.729, 15.718], [2.323, 5.087, 14.125], [4.26, 0.36, 20.115], [6.11, 9.109, 19.021], [5.054, 7.152, 17.274], [2.021, 0.202, 17.454], [2.14, 1.021, 9.571]]}, "structure_after_r2SCAN": {"cell_angstrom": [10.5, 10.5, 29.0], "elements": "O Si Si O O Si Si O O Si O O Si O O O O O Si O O O O O O O O O Si O O Si O O O Si Si O O O Si O O O Si O O Si O O Si Si Si O Si O O O O Si O O Si Si Si O Si Si O O O O O O Hf O Hf Hf O O O O Hf Hf O Hf O O O O O O Hf Hf O O Hf Hf O O Hf O O Hf Hf O O O O Hf Hf O O Hf O O Hf O O O O O Hf O O Hf O Hf O Hf O O O O Hf O O O Hf O O O O Hf O Ba O Ba Ba O Ba Mg O Ba O O O O Mg Ba", "tags": "0111010000010110100011110101010100000000111101111010001110010101110110011122112221212211122212112211221222211112112111221212121112222212112211211111111111111111", "positions_angstrom": [[0.079, 10.281, 7.572], [5.78, 3.358, 13.452], [7.99, 5.18, 10.423], [1.164, 3.519, 9.683], [1.404, 2.57, 7.368], [6.56, 3.078, 9.008], [5.028, 10.358, 6.936], [2.867, 2.865, 5.258], [10.083, 4.404, 7.592], [9.795, 4.608, 5.98], [2.537, 8.238, 8.34], [7.537, 2.094, 9.835], [1.362, 2.436, 5.747], [1.359, 0.752, 15.354], [6.005, 2.427, 12.149], [9.0, 10.304, 5.413], [8.67, 8.834, 11.692], [5.268, 10.115, 8.515], [1.043, 3.939, 8.168], [8.203, 4.44, 5.629], [8.598, 9.21, 9.075], [9.082, 3.919, 10.651], [9.097, 1.472, 12.035], [0.557, 9.232, 9.893], [4.459, 1.349, 6.633], [1.181, 10.3, 12.759], [0.972, 0.906, 5.356], [4.028, 8.394, 10.354], [0.024, 10.211, 5.935], [9.48, 5.517, 13.36], [4.045, 9.175, 6.403], [4.924, 1.8, 11.082], [6.815, 3.069, 7.412], [0.403, 8.743, 5.413], [2.076, 5.134, 7.773], [9.358, 0.05, 8.624], [3.682, 5.298, 7.995], [0.218, 3.483, 5.22], [10.279, 6.094, 5.53], [7.656, 1.917, 5.293], [3.344, 6.908, 10.517], [9.966, 9.67, 14.71], [8.594, 6.651, 10.0], [7.189, 6.711, 14.095], [0.621, 7.326, 6.153], [3.932, 5.695, 9.569], [5.138, 2.516, 9.583], [5.298, 9.371, 10.002], [6.522, 8.355, 10.211], [2.228, 7.192, 5.943], [1.076, 9.99, 14.321], [4.264, 2.882, 6.104], [7.805, 0.562, 6.158], [8.265, 0.832, 7.703], [8.911, 2.228, 10.663], [5.326, 0.172, 10.986], [6.884, 4.628, 9.384], [6.435, 10.212, 6.154], [4.238, 3.925, 7.361], [3.698, 5.784, 13.547], [4.31, 6.599, 7.242], [1.695, 6.913, 10.205], [3.308, 7.849, 6.952], [7.898, 5.516, 13.313], [1.085, 7.98, 9.055], [9.878, 1.179, 9.703], [7.058, 3.302, 5.841], [8.149, 8.237, 10.315], [3.466, 6.454, 12.055], [5.545, 3.432, 5.225], [0.199, 7.421, 7.738], [4.607, 4.437, 13.242], [2.014, 8.717, 14.822], [7.047, 6.163, 18.61], [4.234, 3.954, 21.996], [0.352, 3.957, 23.47], [4.274, 9.104, 19.133], [7.115, 3.186, 16.028], [5.649, 5.709, 21.513], [3.12, 5.704, 21.708], [2.794, 0.453, 23.518], [8.168, 1.572, 15.508], [6.897, 2.204, 23.096], [8.511, 4.854, 18.299], [8.371, 5.705, 21.708], [6.898, 9.203, 23.096], [7.248, 5.445, 11.816], [1.661, 3.57, 19.475], [8.36, 10.089, 17.595], [8.043, 7.453, 23.52], [5.603, 3.957, 23.468], [5.646, 2.207, 21.511], [3.883, 8.443, 15.687], [1.649, 9.202, 23.098], [3.332, 1.945, 17.433], [9.394, 3.81, 19.83], [1.648, 5.703, 23.098], [4.235, 7.455, 21.997], [5.553, 4.674, 16.702], [0.466, 9.621, 17.41], [1.648, 2.204, 23.096], [0.352, 0.457, 23.469], [7.498, 3.114, 17.958], [9.485, 3.954, 21.996], [9.484, 7.456, 21.996], [0.352, 7.459, 23.472], [0.398, 2.208, 21.512], [10.387, 2.003, 17.408], [9.586, 0.491, 19.913], [6.452, 6.369, 15.946], [4.812, 5.631, 18.588], [3.121, 9.203, 21.708], [1.607, 7.717, 19.474], [3.252, 2.272, 19.305], [8.044, 0.453, 23.519], [10.369, 5.674, 18.004], [7.759, 8.319, 18.302], [3.431, 1.993, 11.519], [2.793, 7.451, 23.521], [3.12, 2.206, 21.707], [4.489, 6.703, 14.606], [8.37, 9.205, 21.708], [9.653, 0.448, 16.381], [2.794, 3.954, 23.522], [9.305, 7.994, 19.57], [9.484, 0.455, 21.995], [3.373, 9.426, 17.417], [1.366, 5.728, 19.288], [8.181, 4.921, 16.231], [4.233, 0.455, 21.995], [5.602, 0.459, 23.469], [0.399, 5.709, 21.514], [8.37, 2.206, 21.706], [5.602, 7.458, 23.472], [0.384, 9.281, 19.353], [0.398, 9.208, 21.512], [5.115, 9.562, 14.899], [1.659, 0.755, 19.282], [6.899, 5.703, 23.098], [5.649, 9.208, 21.513], [7.951, 7.611, 16.495], [4.45, 3.904, 19.697], [8.044, 3.953, 23.52], [0.127, 2.19, 19.35], [7.192, 4.088, 13.918], [2.908, 2.943, 15.245], [4.377, 7.242, 19.827], [0.917, 4.802, 11.884], [7.194, 10.232, 13.71], [2.906, 5.614, 18.076], [6.972, 1.178, 19.454], [10.13, 10.128, 11.675], [5.52, 2.479, 14.775], [10.353, 6.953, 15.509], [2.273, 5.276, 14.074], [4.282, 0.527, 19.87], [6.132, 9.307, 18.762], [5.068, 7.322, 17.089], [2.054, 0.376, 17.242], [2.101, 1.0, 9.691]]}, "run_times": ["melt and quench of 2 cells with the learned potential PET-MAD, 64 runs (160 atoms): 1,938 to 5,224 s each on 4 vCPUs (AMD EPYC, Intel Xeon).", "r²SCAN relaxation, 127 runs (160 atoms): 118 to 1,087 s each on 16 vCPUs (AMD EPYC, Intel Xeon).", "HSE06 single point, 4 runs (160 atoms): 480 to 941 s each on 16 vCPUs (AMD EPYC, Intel Xeon)."]}